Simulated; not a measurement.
{"formula": "NaPbBrF2", "space_group": "P4mm", "property": "band gap", "method": {"name": "HSE06, without phonons or spin–orbit coupling, but for the values that name the coupling", "program": "dft", "known_error": "In our tests on ten halides of Tl or Pb, HSE06 without spin–orbit coupling missed the measured gap by 0.3 eV on average, either way."}, "notes": ["HSE06's band edges were sought on its k-mesh, at points where the ground state's bands lie at or near their edges, and where its own levels pointed to a narrower gap. So a place that symmetry doesn't fix is usually taken from those bands, and is only rough.", "The change that spin–orbit coupling makes to the gap is from HSE06 made self-consistent with it.", "In our tests on five halides of Tl or Pb, HSE06's gap with the coupling was 0.4 to 1.0 eV narrower than the measured one.", "Coordinates of k are in the reciprocal axes of the conventional cell."], "structure": {"cell": {"a": 4.114, "c": 6.664}, "sites": [["Na", "1a", 0, 0, 0], ["Pb", "1b", 0.5, 0.5, 0.3343], ["Br", "1a", 0, 0, 0.571], ["F", "2c", 0.5, 0, 0.1372]], "relaxed_in": "r²SCAN", "starting_structure": "a calculated one from the Alexandria database"}, "values": {"band_gap_eV": 4.37, "gap_type": "indirect", "valence_top_at": "near k = (0.2, 0.2, 0.5)", "conduction_bottom_at": "Z", "least_direct_gap_eV": 4.89, "least_direct_gap_at": "near k = (0.04, 0.04, 0.49)", "band_gap_with_spin_orbit_eV": 3.97, "least_direct_gap_with_spin_orbit_eV": 4.44}, "ground_state": {"method": "r²SCAN", "program": "dft", "energy_above_hull_meV_per_atom": 11, "band_gap_eV": 3.78, "band_gap_with_spin_orbit_eV": 3.38, "magnetic_order": "none"}, "run_times": {"this_property": ["HSE06 single point with band energies, 2 runs (5 atoms): 10 s (32 k-points, bands at 3 k-points) and 14 s (75 k-points, bands at 5 k-points) on 16 vCPUs (Intel Xeon).", "HSE06+SOC single point with band energies (5 atoms, 32 k-points, bands at 3 k-points): 36 s on 16 vCPUs (AMD EPYC).", "Together these used 16 vCPU-minutes."]}}